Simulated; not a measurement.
{"material": "amorphous Hf₀.₇Ta₀.₃O₂.₁₅ on monolayer MoS₂", "family": "amorphous insulators on monolayer channels", "design": {"channel": "MoS2", "host": "Hf", "guest": "Ta", "share": 0.3, "nitrogen": 0}, "what": "one periodic stack of amorphous Hf₀.₇Ta₀.₃O₂.₁₅ and monolayer MoS₂, with two interfaces", "formula": "Hf24Mo12Ta10H8O77S24", "method": "A stack is periodic, with one perfect trigonal prismatic sheet of 12 formula units between the two faces of a film of the insulator. The film was melted and quenched alone by the learned potential PET-MAD, with every mass set to 25 u, and four hydrogens on each face, which extra anions balance (two H₂O in an oxide). Restraints kept it within 21 Å, the anions apart, and each hydrogen on an anion near its face. That potential, with D3's dispersion, laid the sheet on the film and set the stack's height. Then r²SCAN+rVV10 relaxed its atoms for up to about eight steps at Γ, and r²SCAN at one other k-point lined up the sheet and the film's middle by the potentials at their atoms. The insulator's edges are medians over 6 cells of the glass alone, which PET-MAD quenched and r²SCAN relaxed. They are from PBE0 with 1/ε∞ of exact exchange, in one snapshot of PET-MAD's zero-point and 300 K vibrations. The sheet is cut from the 2H crystal, as r²SCAN+rVV10 relaxes that. Its edges are the free sheet's in HSE06, each moved as spin–orbit coupling moves r²SCAN's. The code is our DFT code, but for the crystal, the spin–orbit shifts and the glass's ε∞, which are VASP's.", "check_against_measurements": {"summary": "This method failed its check, against 20 barriers for holes by photoemission on MoS₂ and WS₂ of one or more layers. A change of insulator was 1.31 eV off (root mean square), where 0.5 was allowed and predicting no change gives 1.28. The values were 1.0 eV off, and the worst, one each of TiO₂ and ZnO, 2.5 eV. Three changes of channel on silica were 0.95 eV off, against 0.57. Six conduction edges by internal photoemission were from 0.4 eV too low to 1.4 eV too high. These figures are from before hydrogen was tethered to the anions in the melt. The channel's gap, which the barrier for electrons subtracts, is unchecked, as are the density, the permittivity and the bonds.", "properties": {}}, "caveats": ["The barriers rest on the dipoles of the film's faces, which the potential and the assumed amount of hydrogen set, and the standard errors leave that out. The potential feels no long-range field, and nothing keeps a film unpolarised. So a stack's barriers are for the film's middle, between faces whose own can differ by 2 eV. An insulator that is grown on a sheet may meet it quite differently, and its screening of the sheet's gap isn't included.", "A stack has a gap if r²SCAN gives it over 0.3 eV at its one k-point. The others are averaged in, and the mean is unsound if they are the majority.", "By our own rule, a cell is partly crystallised if its cations' strongest Bragg peak is over half a perfect crystal's. Glassy ones have 0.15 to 0.4 of it, and some lie between.", "The hybrid's gaps of these glasses can miss those of real films by about 2 eV either way. Silica's is 9.9 eV against a measured 8.9 (Afanas'ev and Stesmans, 2000).", "The quick quench leaves defects in some films, such as molecules of water, or silicon with under four anions."], "against_photoemission": "This very pair wasn't compared. In the check's HfO₂ on multilayer MoS₂, the barrier for holes is 0.19 eV above the median of 2 series of measurements (whose values span 0.2 eV). This design may miss by another amount.", "this_stack": {"electron_barrier_ev": 1.429, "hole_barrier_ev": 2.254, "r2scan_gap_at_one_k_point_ev": 2.125}, "mean_of_all_stacks": {"electron_barrier_ev": 1.835, "hole_barrier_ev": 1.841, "percent_with_a_gap": 100.0}, "partly_crystallised": false, "strongest_bragg_peak_of_the_cations": 0.244, "closest_pair_across_without_hydrogen": {"atoms": "S–O", "angstrom": 3.01}, "hydrogens_on_no_anion": 0, "oxygens_with_two_or_more_hydrogens": 0, "quench_ps": 14.4, "structure_from_learned_potential": {"lattice_angstrom": [[11.0, 0.0, 0.0], [-5.5, 9.526, 0.0], [0.0, 0.0, 24.783]], "sites_fractional": [["Mo", 0.1634, 0.6692, 0.0544], ["S", 0.8302, 0.3367, 0.992], ["S", 0.8299, 0.3368, 0.1173], ["Mo", 0.3301, 0.0027, 0.0538], ["S", 0.9965, 0.6686, 0.9916], ["S", 0.9969, 0.6702, 0.1169], ["Mo", 0.1634, 0.1702, 0.0537], ["S", 0.8288, 0.8359, 0.9918], ["S", 0.8304, 0.8359, 0.1171], ["Mo", 0.3296, 0.5022, 0.0548], ["S", 0.9952, 0.1686, 0.9923], ["S", 0.9972, 0.1699, 0.1172], ["Mo", 0.4964, 0.8355, 0.0546], ["S", 0.1632, 0.5023, 0.9918], ["S", 0.1628, 0.503, 0.1174], ["Mo", 0.4971, 0.3363, 0.0544], ["S", 0.1632, 0.0029, 0.991], ["S", 0.1632, 0.0044, 0.1156], ["Mo", 0.6628, 0.6683, 0.0547], ["S", 0.3308, 0.3374, 0.9916], ["S", 0.3298, 0.3355, 0.117], ["Mo", 0.8296, 0.0026, 0.0549], ["S", 0.4959, 0.668, 0.9923], ["S", 0.4965, 0.6693, 0.1176], ["Mo", 0.6635, 0.1701, 0.0547], ["S", 0.3303, 0.8353, 0.9916], ["S", 0.3302, 0.8369, 0.1169], ["Mo", 0.8297, 0.5026, 0.0546], ["S", 0.4973, 0.1699, 0.9915], ["S", 0.4958, 0.1692, 0.1169], ["Mo", 0.9964, 0.8358, 0.0538], ["S", 0.6635, 0.5029, 0.9919], ["S", 0.6632, 0.5022, 0.1173], ["Mo", 0.9963, 0.336, 0.0546], ["S", 0.6635, 0.0033, 0.9925], ["S", 0.6629, 0.0031, 0.1174], ["Hf", 0.0166, 0.6619, 0.5321], ["O", 0.2334, 0.6701, 0.2477], ["O", 0.4982, 0.4952, 0.5583], ["O", 0.7923, 0.0115, 0.475], ["O", 0.2621, 0.8191, 0.5282], ["O", 0.5001, 0.987, 0.7158], ["O", 0.9162, 0.4458, 0.8278], ["O", 0.5993, 0.4927, 0.3278], ["Hf", 0.7487, 0.9678, 0.5602], ["O", 0.1734, 0.5283, 0.5444], ["Hf", 0.9546, 0.3838, 0.4289], ["O", 0.2284, 0.2737, 0.5474], ["O", 0.1658, 0.2212, 0.766], ["O", 0.4657, 0.6379, 0.3571], ["O", 0.7404, 0.8772, 0.3801], ["Ta", 0.2101, 0.0523, 0.402], ["O", 0.547, 0.0834, 0.4908], ["O", 0.343, 0.7807, 0.7958], ["Ta", 0.389, 0.0315, 0.5344], ["Ta", 0.6306, 0.3722, 0.7034], ["Hf", 0.6007, 0.8875, 0.4429], ["O", 0.2425, 0.2688, 0.6617], ["Ta", 0.2343, 0.8242, 0.2803], ["O", 0.7249, 0.1378, 0.5751], ["O", 0.7603, 0.7544, 0.6712], ["Hf", 0.1066, 0.0409, 0.5321], ["O", 0.9311, 0.2911, 0.7563], ["O", 0.613, 0.4867, 0.4362], ["O", 0.4102, 0.1805, 0.3899], ["O", 0.9157, 0.2169, 0.3859], ["O", 0.5989, 0.7589, 0.7677], ["Hf", 0.3529, 0.7022, 0.5247], ["O", 0.3549, 0.2324, 0.8649], ["O", 0.6745, 0.5508, 0.7515], ["O", 0.029, 0.6019, 0.4521], ["Hf", 0.7067, 0.2713, 0.5216], ["O", 0.7338, 0.0274, 0.779], ["O", 0.2042, 0.4617, 0.3177], ["Hf", 0.0702, 0.3125, 0.5542], ["O", 0.6964, 0.2598, 0.6644], ["O", 0.4006, 0.6614, 0.6013], ["O", 0.5223, 0.2484, 0.5537], ["O", 0.2722, 0.051, 0.4802], ["Hf", 0.6607, 0.5851, 0.5102], ["O", 0.6705, 0.9364, 0.6445], ["O", 0.2658, 0.969, 0.3408], ["O", 0.0777, 0.0891, 0.4561], ["O", 0.3829, 0.5008, 0.8184], ["O", 0.1296, 0.2996, 0.8802], ["Hf", 0.5741, 0.6437, 0.6259], ["Hf", 0.9724, 0.4967, 0.7493], ["Ta", 0.2541, 0.309, 0.8339], ["O", 0.7981, 0.5145, 0.5291], ["Ta", 0.479, 0.0749, 0.3443], ["O", 0.5428, 0.9872, 0.3893], ["Hf", 0.2767, 0.8564, 0.7393], ["O", 0.1663, 0.448, 0.4269], ["O", 0.4368, 0.9557, 0.2824], ["O", 0.6645, 0.2905, 0.7675], ["O", 0.0639, 0.7081, 0.7562], ["O", 0.8255, 0.6463, 0.3784], ["O", 0.7096, 0.7563, 0.5635], ["O", 0.045, 0.6254, 0.6069], ["O", 0.2758, 0.7686, 0.6719], ["O", 0.4481, 0.987, 0.6018], ["Ta", 0.2842, 0.5885, 0.3794], ["O", 0.0597, 0.358, 0.6284], ["O", 0.1372, 0.5028, 0.7116], ["O", 0.3851, 0.7146, 0.4447], ["O", 0.9003, 0.8651, 0.7595], ["O", 0.8479, 0.1757, 0.8839], ["O", 0.2676, 0.0763, 0.5825], ["O", 0.9086, 0.473, 0.3635], ["O", 0.3269, 0.0502, 0.7749], ["O", 0.0819, 0.8559, 0.4151], ["O", 0.8438, 0.521, 0.6994], ["O", 0.0402, 0.7433, 0.3053], ["Hf", 0.3911, 0.2956, 0.6004], ["Hf", 0.7799, 0.9236, 0.7211], ["O", 0.9208, 0.3206, 0.5075], ["Hf", 0.2685, 0.1395, 0.7141], ["O", 0.7395, 0.3195, 0.4414], ["O", 0.1976, 0.909, 0.2217], ["O", 0.4435, 0.201, 0.6685], ["Hf", 0.4916, 0.2063, 0.8182], ["O", 0.5766, 0.4595, 0.6456], ["O", 0.0916, 0.0843, 0.3571], ["O", 0.4384, 0.564, 0.6935], ["Hf", 0.5414, 0.8828, 0.8151], ["Hf", 0.6991, 0.4103, 0.3778], ["O", 0.4502, 0.3278, 0.7559], ["O", 0.5584, 0.0689, 0.8352], ["O", 0.6653, 0.32, 0.8692], ["Hf", 0.9222, 0.052, 0.4032], ["Ta", 0.0147, 0.6839, 0.3782], ["O", 0.5708, 0.8193, 0.8839], ["Hf", 0.6457, 0.6589, 0.3837], ["Hf", 0.7783, 0.2147, 0.8187], ["Hf", 0.0712, 0.2805, 0.7029], ["O", 0.0014, 0.8304, 0.5337], ["Ta", 0.5137, 0.5635, 0.7591], ["Hf", 0.195, 0.5921, 0.6355], ["O", 0.625, 0.7121, 0.4594], ["O", 0.1353, 0.9329, 0.6953], ["O", 0.9617, 0.0874, 0.5629], ["Hf", 0.9396, 0.7601, 0.7087], ["Ta", 0.5909, 0.0616, 0.6517], ["O", 0.6296, 0.249, 0.3255], ["O", 0.937, 0.088, 0.6872], ["O", 0.5535, 0.8638, 0.524], ["O", 0.2137, 0.7065, 0.3577], ["H", 0.1211, 0.3704, 0.3196], ["H", 0.2194, 0.5821, 0.2629], ["H", 0.5057, 0.4365, 0.314], ["H", 0.1062, 0.895, 0.2134], ["H", 0.9486, 0.2177, 0.8904], ["H", 0.6536, 0.8729, 0.9054], ["H", 0.6556, 0.2979, 0.9071], ["H", 0.8632, 0.4753, 0.85]]}, "structure_after_r2scan": {"lattice_angstrom": [[11.0, 0.0, 0.0], [-5.5, 9.526, 0.0], [0.0, 0.0, 24.783]], "sites_fractional": [["Mo", 0.1389, 0.6634, 0.0535], ["S", 0.8058, 0.3305, 0.9914], ["S", 0.8056, 0.3306, 0.1172], ["Mo", 0.3056, 0.9963, 0.0533], ["S", 0.9716, 0.6625, 0.9904], ["S", 0.9729, 0.6646, 0.1166], ["Mo", 0.139, 0.1644, 0.0537], ["S", 0.8039, 0.8301, 0.9906], ["S", 0.8054, 0.8298, 0.1165], ["Mo", 0.3052, 0.4969, 0.0542], ["S", 0.9726, 0.1636, 0.9917], ["S", 0.9724, 0.1638, 0.1172], ["Mo", 0.4722, 0.8299, 0.0537], ["S", 0.1388, 0.4962, 0.9907], ["S", 0.1387, 0.4975, 0.117], ["Mo", 0.4722, 0.3301, 0.054], ["S", 0.1388, 0.9975, 0.9902], ["S", 0.1374, 0.9963, 0.1152], ["Mo", 0.6378, 0.6631, 0.0539], ["S", 0.3063, 0.3311, 0.9911], ["S", 0.3055, 0.3302, 0.1171], ["Mo", 0.8054, 0.9972, 0.0541], ["S", 0.4707, 0.6621, 0.991], ["S", 0.4719, 0.6637, 0.1172], ["Mo", 0.6387, 0.1637, 0.0543], ["S", 0.306, 0.8297, 0.9902], ["S", 0.3058, 0.8299, 0.1162], ["Mo", 0.8054, 0.4972, 0.0541], ["S", 0.4727, 0.1639, 0.9908], ["S", 0.471, 0.1624, 0.117], ["Mo", 0.9712, 0.8296, 0.053], ["S", 0.6384, 0.4967, 0.9908], ["S", 0.6386, 0.497, 0.117], ["Mo", 0.9724, 0.3304, 0.0541], ["S", 0.639, 0.9981, 0.9912], ["S", 0.6385, 0.9966, 0.1171], ["Hf", 0.024, 0.6623, 0.5335], ["O", 0.2334, 0.6742, 0.2478], ["O", 0.5055, 0.4968, 0.5578], ["O", 0.7983, 0.0144, 0.4759], ["O", 0.2705, 0.8208, 0.5281], ["O", 0.5067, 0.9865, 0.717], ["O", 0.9242, 0.4449, 0.8278], ["O", 0.6249, 0.5074, 0.3255], ["Hf", 0.755, 0.9699, 0.5612], ["O", 0.177, 0.531, 0.5449], ["Hf", 0.962, 0.3871, 0.4301], ["O", 0.2367, 0.2763, 0.5476], ["O", 0.1729, 0.2204, 0.7653], ["O", 0.4705, 0.6325, 0.358], ["O", 0.7464, 0.8807, 0.3808], ["Ta", 0.2157, 0.0551, 0.4035], ["O", 0.5545, 0.0851, 0.4916], ["O", 0.3489, 0.78, 0.797], ["Ta", 0.3953, 0.0314, 0.5355], ["Ta", 0.6365, 0.3729, 0.7035], ["Hf", 0.6063, 0.8903, 0.4439], ["O", 0.25, 0.2681, 0.6616], ["Ta", 0.2385, 0.8311, 0.2798], ["O", 0.7308, 0.1384, 0.5762], ["O", 0.7682, 0.7547, 0.6702], ["Hf", 0.1134, 0.0418, 0.5334], ["O", 0.9349, 0.2895, 0.7555], ["O", 0.6181, 0.4891, 0.4356], ["O", 0.416, 0.1833, 0.3916], ["O", 0.9249, 0.2208, 0.387], ["O", 0.6039, 0.7595, 0.7662], ["Hf", 0.3593, 0.7022, 0.5247], ["O", 0.3612, 0.232, 0.8643], ["O", 0.6798, 0.5509, 0.7512], ["O", 0.0382, 0.6033, 0.4536], ["Hf", 0.7124, 0.2716, 0.5224], ["O", 0.7413, 0.0273, 0.7784], ["O", 0.2042, 0.4643, 0.3181], ["Hf", 0.0783, 0.314, 0.5543], ["O", 0.7044, 0.2608, 0.6649], ["O", 0.4067, 0.6609, 0.6012], ["O", 0.5293, 0.2485, 0.5548], ["O", 0.2798, 0.0552, 0.4818], ["Hf", 0.6678, 0.5886, 0.5101], ["O", 0.6765, 0.9368, 0.6451], ["O", 0.2726, 0.9734, 0.3417], ["O", 0.0826, 0.0891, 0.4573], ["O", 0.3872, 0.4997, 0.8178], ["O", 0.1329, 0.2972, 0.8791], ["Hf", 0.5805, 0.6437, 0.626], ["Hf", 0.9757, 0.4949, 0.749], ["Ta", 0.2594, 0.3079, 0.8337], ["O", 0.8057, 0.5181, 0.5295], ["Ta", 0.485, 0.0778, 0.3456], ["O", 0.5497, 0.9906, 0.3905], ["Hf", 0.2811, 0.8539, 0.7409], ["O", 0.1742, 0.4505, 0.428], ["O", 0.442, 0.9578, 0.2842], ["O", 0.6724, 0.2927, 0.7674], ["O", 0.0681, 0.7063, 0.7561], ["O", 0.8378, 0.6547, 0.3846], ["O", 0.7158, 0.7576, 0.5637], ["O", 0.0536, 0.6293, 0.6084], ["O", 0.285, 0.768, 0.6735], ["O", 0.4536, 0.9865, 0.6027], ["Ta", 0.2905, 0.5892, 0.3796], ["O", 0.07, 0.3585, 0.6284], ["O", 0.1411, 0.5018, 0.712], ["O", 0.3926, 0.7166, 0.4448], ["O", 0.9065, 0.8639, 0.7589], ["O", 0.8531, 0.1726, 0.8835], ["O", 0.2748, 0.0775, 0.5835], ["O", 0.916, 0.477, 0.3648], ["O", 0.3331, 0.0495, 0.7743], ["O", 0.0964, 0.8591, 0.4179], ["O", 0.849, 0.5216, 0.6986], ["O", 0.0472, 0.7492, 0.3076], ["Hf", 0.3983, 0.2967, 0.6005], ["Hf", 0.7869, 0.9235, 0.7211], ["O", 0.9265, 0.3204, 0.5081], ["Hf", 0.2736, 0.1374, 0.7135], ["O", 0.7468, 0.323, 0.4425], ["O", 0.2104, 0.9199, 0.223], ["O", 0.4516, 0.2004, 0.669], ["Hf", 0.4976, 0.2065, 0.8177], ["O", 0.5816, 0.4594, 0.6452], ["O", 0.0957, 0.0847, 0.3583], ["O", 0.4428, 0.5623, 0.6933], ["Hf", 0.549, 0.8828, 0.8147], ["Hf", 0.7071, 0.4138, 0.3788], ["O", 0.4568, 0.328, 0.7553], ["O", 0.5657, 0.0689, 0.8337], ["O", 0.6715, 0.3187, 0.8684], ["Hf", 0.9278, 0.0545, 0.4042], ["Ta", 0.0244, 0.6874, 0.38], ["O", 0.5878, 0.8226, 0.8826], ["Hf", 0.6552, 0.6634, 0.3837], ["Hf", 0.7844, 0.2138, 0.8188], ["Hf", 0.0773, 0.2799, 0.7034], ["O", 0.0093, 0.8317, 0.5347], ["Ta", 0.5185, 0.5632, 0.759], ["Hf", 0.2034, 0.5931, 0.6365], ["O", 0.6324, 0.7154, 0.4596], ["O", 0.1416, 0.9313, 0.6944], ["O", 0.9685, 0.0891, 0.5628], ["Hf", 0.9453, 0.7592, 0.7078], ["Ta", 0.596, 0.0626, 0.6529], ["O", 0.6352, 0.2525, 0.327], ["O", 0.9449, 0.0877, 0.6869], ["O", 0.5594, 0.8649, 0.525], ["O", 0.222, 0.7095, 0.3592], ["H", 0.123, 0.3713, 0.319], ["H", 0.2164, 0.5851, 0.2629], ["H", 0.5397, 0.457, 0.3051], ["H", 0.1489, 0.9391, 0.2009], ["H", 0.9539, 0.2145, 0.8906], ["H", 0.6752, 0.8748, 0.9018], ["H", 0.6654, 0.298, 0.9065], ["H", 0.877, 0.4783, 0.8513]]}, "definitions": "The barrier for holes is the channel's valence edge less the insulator's, and that for electrons is the insulator's conduction edge less the channel's. By our own rule, the glass's valence edge passes over one filled level for every 20 anions, which in oxides usually puts it 0.2 to 0.7 eV under the highest, and with nitrogen can put it further. Its conduction edge passes over up to as many empty levels that are spread over fewer than ten atoms.", "run_times": ["r²SCAN and HSE06 on the channel in our DFT code, 2 runs (3 to 12 atoms): 8 to 30 s each on 16 vCPUs (AMD EPYC, Intel Xeon).", "melt, quench and vibrations of the glass with PET-MAD, 6 runs (104 atoms): 1,465 to 3,469 s each on 4 vCPUs (AMD EPYC, Intel Xeon).", "r²SCAN relaxation of the glass in our DFT code, 6 runs (104 atoms): 164 to 480 s each on 16 vCPUs (AMD EPYC).", "levels of the glass in our DFT code, once with HSE06 and twice with dielectric-dependent PBE0, 6 runs (104 atoms): 425 to 805 s each on 16 vCPUs (AMD EPYC, Intel Xeon).", "melt and quench of the film with PET-MAD, 16 runs (119 atoms): 692 to 2,290 s each on 4 vCPUs (AMD EPYC, Intel Xeon).", "relaxation of the sheet on the film with PET-MAD and D3, 16 runs (155 atoms): 461 to 688 s each on 4 vCPUs (AMD EPYC).", "r²SCAN+rVV10 relaxation of the stack in our DFT code, 16 runs (155 atoms): 71 to 231 s each on 16 vCPUs (AMD EPYC, Intel Xeon)."]}